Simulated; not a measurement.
{"title": "A matched pair for the selective deposition of Mo: Mo(CO)₆, with CF₃COOH as the inhibitor, on Mo(110) and on SiO₂", "precursor": "Mo(CO)₆ [hexacarbonylmolybdenum]", "inhibitor": "CF₃COOH [trifluoroacetic acid]", "co-reactant": "H₂ [hydrogen]", "series": ["Selective deposition: Mo(CO)₆ [hexacarbonylmolybdenum], after each inhibitor, on two surfaces. The first is bare Mo(110), and the second is amorphous SiO₂ with 4.1 OH per nm²"], "method": "Plane-wave PAW DFT, on periodic slabs. Learned potentials quenched any glass and proposed the poses and paths, and r²SCAN+rVV10 refined the lowest, so it gives the structures, bond lengths and charges. The other functionals' energies are single points on those structures, with hybrids only where the slab has a gap. A lower pose or path may exist, and only a few sorts of first reaction were searched. On a layer those were up to three sorts at what is left of the surface, and one attack on the inhibitor.", "known_errors": "Such calculations failed our test of whether they predict a measured selectivity. A kinetic rule, which we fixed beforehand, turned their energies into a call of growth on one surface, on the other, or with no selectivity. It was right for 22 of 50 published cases (44%), where always saying “no selectivity” is right for 25. Of the 25 selective cases it got 6 and had 3 backwards, and it called 9 of the other 25 selective. Where all the functionals agreed it was right for 19 of 38. On 24 further cases it got 11, as does that same guess. This tests the slabs, the energies and that rule together, and says nothing of any one energy's accuracy. The simpler comparisons of rates that are given here weren't tested themselves, and neither they nor the methods' agreement should be read as a forecast of whether or where a film grows. Each surface is one small, ideal patch, which is taken to stay as it is. A rate is that of the most reactive site that was found, however scarce, so a face with few such sites can seem as reactive as one with many. Steps, grain boundaries, dirt, later reactions, the precursor's decomposition in the gas and the growth of nuclei are left out, so a ratio of first steps' rates isn't a film's selectivity. This method's transition states missed our check against measurements: r²SCAN+rVV10 put 18 of 19, mostly of small molecules on silicon and metals, lower against the gas than experiments do, and was off by 0.38 eV on average (76% of their mean size, or 3.7 decades in a rate at 250 °C), and rev-vdW-DF2 by 0.30 eV (59%). A second check judged r²SCAN+rVV10's mean errors by pass marks that we fixed beforehand. Its measurements are mostly of small molecules, and its desorptions mostly of weakly bound ones, near 200 K. The 55 free-energy barriers to desorption from metals were 22% off, mostly too high, which passes, but is no better than guessing one value for all (rev-vdW-DF2 was 30% off, mostly too low, and misses). Without Au and Ag r²SCAN+rVV10's error is 32%, which would miss. The 31 on bare oxides and graphite were 18% off, which passes (rev-vdW-DF2 was 29% off, and misses). The 20 prefactors of desorption were 1.5 decades off, mostly too high, which only just passes, but is no better than guessing one value for all. The 16 free-energy barriers to a first reaction on metals were 26% off, mostly too low, which misses (rev-vdW-DF2 was 26% off, mostly too low, and misses). The 14 free-energy barriers to a layer's decomposition on metals were 51% off, mostly too high, which misses, and is no better than guessing one value for all (rev-vdW-DF2 was 50% off, and misses). The worst was four times too high, in a perfect layer that left its fragments no free site, and 3 more layers gave no value. The 10 chances that a precursor reacts at a collision were 4.2 decades off, too high in 8, which misses, and is no better than guessing one value for all (rev-vdW-DF2 was 4.0 decades off, too high in 8, and misses). About half of those references are our estimates from the dose that saturates a face, whereas the calculation is for its best site. The 12 chances that H₂ or CH₄ reacts at a collision with a metal were 1.6 decades off, too high in 12, which passes (rev-vdW-DF2 was 1.0 decades off, too high in 10, and passes). The 43 full layers' densities were 27% off, which misses. On metals the outcome was right for 42 of 43 molecules that react on heating, and 18 of 27 that leave whole, which misses. Another 5 of its slowest cases hadn't ended. No rate was checked for a precursor of Mo, Ru or Hf, on a native oxide, or for any precursor on a layer. The SiO₂ slab isn't in its lowest form. The values here count from the slab as it was prepared, unless they say otherwise.", "definitions": "Energies are electronic ones, in eV, with no zero-point term. A binding energy, a top and a reaction energy count from the surface and the molecule apart, and are negative where they lie lower. A reaction's top is its highest saddle, or what stands in for one, and its products may lie higher still. Its barrier is that top above the whole molecule's bound state, as it's given. No barrier was searched between that state and the gas or a path's start, so the desorption barrier is taken as the binding's size. A reaction's values are those of the site where its path was followed, and its product may lie lower at another. A table of the fastest reaction's rates takes each method's own fastest at each temperature. But on a layer each reaction's way in from the gas was followed too, and gives the top where it's the harder step. A layer's loss counts from the intact layer, with any co-reactant apart. It's that of one of the better-held molecules, so a weaker one may go sooner, and the last ones later. A method that has no value for it is given r²SCAN+rVV10's in the fates. Those and the uptakes are a freshly dosed layer's, before any co-reactant. A star marks what is bound to the surface, and ·H a molecule or ligand that has taken up a hydrogen.", "rates": {"about": "Rates are by transition-state theory, from each named method's energies on r²SCAN+rVV10's structures, with a value for each temperature. The spread is the range of the methods' logarithms. rev-vdW-DF2 and optB88-vdW are close kin, so their agreement shows little. Gases are ideal, with their translation, rigid rotation, symmetry number and spin. Calculated vibrations are r²SCAN+rVV10's harmonic ones, of the whole molecule and of the surface's light atoms that it engages. A small imaginary one counts as real, and any under 50 cm⁻¹ is raised to that. Vibrations from the clean face are r²SCAN+rVV10's harmonic ones for the same sort of state without the inhibitor, so they leave out any entropy that crowding takes. Estimated vibrations come from a rule of ours, which turns a gas's rigid motions into soft vibrations and is fitted to calculated ones, so their prefactors are only typical ones. On 919 calculated states, most of them outside that fit, it misses the free energy's thermal part by 12% on average (about 13-fold in a rate at 280 °C), and by far more with bulky ligands, so it's shifted to match a like calculated state where there is one. For a bulky precursor that is bonded or reacting on an insulator's layer, that shift instead comes from fits of ours to how tightly its structure is held, made on about 4,000 calculated states. With each face left out in turn, they miss those states' thermal part by 5% on average (about threefold in a rate at 250 °C). They're less sure in the most crowded states, and at a top that is no saddle. On a conductor's layer the same fits are used, and are less sure, since they were made on insulators. They're corrected there by half of their mean miss on the clean face, for that precursor or else for others. Every site is taken to cover 0.2 nm², to match the calculated one, to ignore its neighbours and to trap each molecule that strikes it while it's empty. Desorption follows from that by detailed balance. “At once” marks a constant over kT/h, about 10¹³ s⁻¹, where this theory fails and no spread is given. A reaction's rate is how fast an unreacted site is converted for good, if that were its only reaction. A product can fall back until its by-product leaves, or until a further step uses it up, which is assumed to take a second. Only the time that a site spends unreacted is counted, so a rate can exceed that step's. A layer's group that leaves as a molecule counts as lost only once it's in the gas. An H atom that splits off an arriving molecule on a metal is assumed not to return. The rate includes the wait for a molecule, so it can't exceed the collisions, and methods that all reach that limit may still differ on the barrier. Tunnelling, other conformers and a weakly bound molecule's free gliding are left out, so the spread isn't the whole error. These are single steps on an ideal face, and not rates of growth.", "celsius": [150, 250, 350], "pressures_Pa": {"precursor": 10, "inhibitor": 100, "co-reactant": 100}}, "surfaces": {"Mo(110)": {"is": "bare Mo(110)", "work_function_eV": {"r²SCAN+rVV10": 4.74}}, "SiO₂": {"is": "amorphous SiO₂ with 4.1 OH per nm²", "note": "This is one patch of 1.5 nm² of one glass, whose sites differ from each other and from other patches'. It has strained small rings, and hollows about 5 Å deep.", "slab's_band_edges_from_the_vacuum_eV": {"r²SCAN+rVV10": {"highest_filled": -8.15, "lowest_empty": -1.93}, "HSE06-D3(BJ)": {"highest_filled": -9.09, "lowest_empty": -1.75}}}}, "precursor_on_the_clean_surfaces": {"Mo(110)": {"cell": "1.12 nm², 64 atoms before the gas, 3×3 k-points and 540 eV", "doubts": ["Some of these results are doubtful; see the notes after them."], "whole_molecule": {"held_by": "9 bonds between its C and the face's Mo, 4 bonds between its Mo and the face's Mo and 5 bonds between its O and the face's Mo", "shortest_distances_Å": {"its C to the face's Mo": 2.02, "its Mo to the face's Mo": 2.69, "its O to the face's Mo": 2.12}, "its_most_stretched_bond": "Mo–C, by 22%", "bader_charge_of_the_bound_molecule_e": -3.18, "binding_energy_eV": {"r²SCAN+rVV10": -5.35, "rev-vdW-DF2": -4.77, "optB88-vdW": -4.51, "spread": "0.84 eV (16%)"}, "vibrations": "calculated", "desorption": {"log10_prefactor_per_second_at_250_C": 20.0, "log10_rate_constant_per_second": {"r²SCAN+rVV10": [-44.3, -32.0, -23.7], "rev-vdW-DF2": [-37.4, -26.4, -19.0], "optB88-vdW": [-34.3, -23.9, -16.9], "spread": [10.0, 8.1, 6.8]}}}, "fastest_reaction_by_r²SCAN+rVV10_at_250_C": {"equation": "Mo(CO)₆ → Mo(CO)₅* + CO*", "doubts": ["Some of these results are doubtful; see the notes after them."], "sort": "scission of its Mo–CO bond", "lengths_at_its_top_Å": {"Mo–C, parting": 2.7}, "bader_charge_of_the_gas's_atoms_at_its_end_e": -3.06, "reaction_energy_eV": {"r²SCAN+rVV10": -5.92, "rev-vdW-DF2": -5.3, "optB88-vdW": -5.03, "spread": "0.89 eV (15%)"}, "vibrations": "calculated", "log10_prefactor_per_second_at_250_C": 12.5, "notes_on_the_results": {"doubts": ["One of its bonds parts where no saddle was located, so its saddle is that of another stage.", "Its reaction energy is that of a lower form of the product, to which no way was calculated."]}}, "notes_on_the_results": {"doubts": ["The bound molecule has a bond far longer than in the gas (Mo–C, by 22%), so it's only loosely called whole."]}}, "SiO₂": {"cell": "1.45 nm², 101 atoms before the gas, 1×1 k-points and 540 eV", "whole_molecule": {"held_by": "2 hydrogen bonds between its O and the face's H", "shortest_distances_Å": {"its O to the face's H": 1.9}, "bader_charge_of_the_bound_molecule_e": 0.0, "binding_energy_eV": {"r²SCAN+rVV10": -0.76, "rev-vdW-DF2": -0.64, "optB88-vdW": -0.95, "HSE06-D3(BJ)": -0.89, "ωB97M-V": -0.78, "spread": "0.31 eV (41%)"}, "vibrations": "calculated", "desorption": {"log10_prefactor_per_second_at_250_C": 17.6, "log10_rate_constant_per_second": {"r²SCAN+rVV10": [9.9, 11.4, 12.3], "rev-vdW-DF2": [11.3, 12.5, "at once"], "optB88-vdW": [7.5, 9.5, 10.8], "HSE06-D3(BJ)": [8.3, 10.1, 11.3], "ωB97M-V": [9.6, 11.1, 12.2], "spread": [3.8, 3.0, null]}}}, "fastest_reaction_by_r²SCAN+rVV10_at_250_C": {"equation": "Mo(CO)₆ → Mo(CO)₅* + CO", "sort": "loss of its CO to the gas", "lengths_at_its_top_Å": {"Mo–C, parting": 3.02, "Mo–O, forming": 2.88}, "reaction_energy_with_the_by_product_in_the_gas_eV": {"r²SCAN+rVV10": 0.25, "rev-vdW-DF2": 0.41, "optB88-vdW": 0.06, "HSE06-D3(BJ)": 0.16, "ωB97M-V": 0.05, "spread": "0.36 eV (144%)"}, "desorption_barrier_of_the_by_product_eV": {"r²SCAN+rVV10": 0.11, "rev-vdW-DF2": 0.09, "optB88-vdW": 0.14, "HSE06-D3(BJ)": 0.12, "ωB97M-V": 0.11, "spread": "0.05 eV (45%)"}, "vibrations": "calculated", "log10_prefactor_per_second_at_250_C": 13.3}}}, "inhibitor_on_the_clean_surfaces": {"Mo(110)": {"cell": "1.12 nm², 64 atoms before the gas, 3×3 k-points and 570 eV", "whole_molecule": {"held_by": "1 bond between its C and the face's Mo and 3 bonds between its O and the face's Mo", "shortest_distances_Å": {"its C to the face's Mo": 2.21, "its O to the face's Mo": 2.15}, "its_most_stretched_bond": "C–O, by 18%", "bader_charge_of_the_bound_molecule_e": -1.16, "binding_energy_eV": {"r²SCAN+rVV10": -2.39, "rev-vdW-DF2": -2.1, "optB88-vdW": -2.17, "spread": "0.29 eV (12%)"}, "vibrations": "calculated", "desorption": {"log10_prefactor_per_second_at_250_C": 18.5, "log10_rate_constant_per_second": {"r²SCAN+rVV10": [-9.4, -4.1, -0.5], "rev-vdW-DF2": [-6.0, -1.3, 1.9], "optB88-vdW": [-6.9, -2.0, 1.3], "spread": [3.4, 2.8, 2.4]}}}, "fastest_reaction_by_r²SCAN+rVV10_at_250_C": {"equation": "CF₃COOH → C₂OF₃* + O* + H*, in which further bonds part too", "doubts": ["Some of these results are doubtful; see the notes after them."], "sort": "scission of its O–H bond", "lengths_at_its_top_Å": {"O–H, parting": 1.26}, "bader_charge_of_the_gas's_atoms_at_its_end_e": -2.99, "vibrations": "calculated", "log10_prefactor_per_second_at_250_C": 13.2, "notes_on_the_results": {"doubts": ["Bonds other than its own changed too, and the energies include that.", "Its reaction energy is that of a lower form of the product, to which no way was calculated."]}}}, "SiO₂": {"cell": "1.45 nm², 101 atoms before the gas, 1×1 k-points and 570 eV", "whole_molecule": {"held_by": "1 hydrogen bond between its H and the face's O and 1 hydrogen bond between its O and the face's H", "shortest_distances_Å": {"its H to the face's O": 1.69, "its O to the face's H": 1.75}, "its_most_stretched_bond": "O–H, by 3%", "bader_charge_of_the_bound_molecule_e": -0.03, "binding_energy_eV": {"r²SCAN+rVV10": -1.03, "rev-vdW-DF2": -0.92, "optB88-vdW": -1.11, "HSE06-D3(BJ)": -0.98, "ωB97M-V": -0.98, "spread": "0.19 eV (18%)"}, "vibrations": "calculated", "desorption": {"log10_prefactor_per_second_at_250_C": 17.8, "log10_rate_constant_per_second": {"r²SCAN+rVV10": [6.7, 8.9, 10.3], "rev-vdW-DF2": [8.0, 9.9, 11.1], "optB88-vdW": [5.7, 8.0, 9.6], "HSE06-D3(BJ)": [7.4, 9.4, 10.7], "ωB97M-V": [7.3, 9.3, 10.7], "spread": [2.3, 1.9, 1.5]}}}, "fastest_reaction_by_r²SCAN+rVV10_at_250_C": {"equation": "OH* + CF₃COOH → O₂CCF₃* + H₂O", "sort": "condensation of its O–H with the face's O–H group", "lengths_at_its_top_Å": {"O–H, parting": 1.35, "Si–O, parting": 1.81, "H–O, forming": 1.08, "Si–O, forming": 1.92}, "reaction_energy_with_the_by_product_in_the_gas_eV": {"r²SCAN+rVV10": 0.11, "rev-vdW-DF2": 0.14, "optB88-vdW": 0.03, "HSE06-D3(BJ)": 0.11, "ωB97M-V": 0.08, "spread": "0.11 eV (100%)"}, "the_same_with_the_product_settled_to_a_lower_form_which_the_rates_do_not_use_eV": {"r²SCAN+rVV10": -0.07, "rev-vdW-DF2": -0.05, "optB88-vdW": -0.14, "HSE06-D3(BJ)": -0.09, "ωB97M-V": -0.08, "spread": "0.09 eV"}, "desorption_barrier_of_the_by_product_eV": {"r²SCAN+rVV10": 0.67, "rev-vdW-DF2": 0.6, "optB88-vdW": 0.65, "HSE06-D3(BJ)": 0.63, "ωB97M-V": 0.59, "spread": "0.08 eV (12%)"}, "vibrations": "calculated", "log10_prefactor_per_second_at_250_C": 11.6}, "other_reactions": [{"equation": "CF₃COOH → O₂CCF₃* + H*, opening one of the face's Si–O bonds", "doubts": ["Some of these results are doubtful; see the notes after them."], "notes_on_the_results": {"doubts": ["At 250 °C its product mostly falls back.", "A path with a saddle 0.30 eV lower was passed over, for its poorer product or its other stages.", "Its reaction energy is that of a lower form of the product, to which no way was calculated."]}}]}}, "inhibitor_layers": {"Mo(110)": {"form": "a layer of C₂OF₃ and O from CF₃COOH, held by C–Mo and O–Mo bonds (CF₃COOH → C₂OF₃* + O* + ½ H₂)", "doubts": ["Some of these results are doubtful; see the notes after them."], "molecules_in_the_cell": 6, "molecules_per_nm2": 3.9, "height_Å": 3.8, "bonds_to_the_face_of_its_largest_fragment": {"O–Mo": {"for_each_molecule": 2.5, "mean_Å": 2.18}, "C–Mo": {"for_each_molecule": 2.8, "mean_Å": 2.26}}, "share_of_the_face_hidden_from_above": 0.93, "widest_opening_from_above_Å": 1.3, "widest_opening_with_one_missing_Å": 2.9, "energy_of_adding_the_first_eV": {"r²SCAN+rVV10": -4.49, "rev-vdW-DF2": -4.17, "optB88-vdW": -4.26, "spread": "0.32 eV (7%)"}, "loss_by_heat": {"equation": "C₂F₃O* → CF₃* + CO*", "doubts": ["An acid's layer on a metal may also decompose by C–O or C–F scission, which wasn't searched, and so may go far sooner than this.", "Some of these results are doubtful; see the notes after them."], "reaction_energy_eV": {"r²SCAN+rVV10": 1.37, "rev-vdW-DF2": 1.37, "optB88-vdW": 1.33, "spread": "0.04 eV (3%)"}, "vibrations": "calculated and estimated", "log10_rate_of_crossing_its_top_per_molecule_per_second": {"r²SCAN+rVV10": [-9.1, -4.8, -1.9], "rev-vdW-DF2": [-8.1, -4.0, -1.3], "optB88-vdW": [-7.9, -3.9, -1.2], "spread": [1.2, 0.9, 0.7]}, "notes_on_the_results": {"doubts": ["By r²SCAN+rVV10 at 250 °C its product mostly falls back, so its rate of crossing is an upper limit on its decomposing by this path.", "In C₂F₃O* → CF₃* + CO* nothing was followed to the gas. Its products lie where the path ended, which may be far above their lowest places. So the molecule may decompose nearly as fast as it crosses that top."]}}, "notes_on_the_results": {"doubts": ["A lone molecule's first product reacted further as DFT relaxed it, and the layer is of what it became. In a crowded layer that might not happen."]}}, "SiO₂": {"form": "a layer of C₂O₂F₃ from CF₃COOH, held by O–Si bonds, in place of some of the face's OH (CF₃COOH + OH* → C₂O₂F₃* + H₂O)", "molecules_in_the_cell": 5, "molecules_per_nm2": 3.4, "height_Å": 2.2, "bonds_to_the_face": {"O–Si": {"for_each_molecule": 1.0, "mean_Å": 1.66}}, "hydrogen_bonds": {"the face's O–H to its O": {"for_each_molecule": 0.2, "mean_Å": 1.77}}, "share_of_the_face_hidden_from_above": 0.7, "widest_opening_from_above_Å": 3.2, "widest_opening_with_one_missing_Å": 4.5, "face's_protons_left_in_the_cell": {"O–H": 1}, "energy_of_adding_the_first_eV": {"r²SCAN+rVV10": -0.07, "rev-vdW-DF2": -0.05, "optB88-vdW": -0.14, "HSE06-D3(BJ)": -0.09, "ωB97M-V": -0.08, "spread": "0.09 eV"}, "loss_by_heat": {"equation": "C₂F₃O₂* + H* → CF₃COOH", "doubts": ["Some of these results are doubtful; see the notes after them."], "reaction_energy_with_the_by_product_in_the_gas_eV": {"r²SCAN+rVV10": 1.47, "rev-vdW-DF2": 1.15, "optB88-vdW": 1.31, "HSE06-D3(BJ)": 1.39, "ωB97M-V": 1.44, "spread": "0.32 eV (22%)"}, "vibrations": "calculated", "log10_rate_per_molecule_per_second": {"rev-vdW-DF2": [5.5, 7.8, 8.8], "optB88-vdW": [3.5, 6.3, 8.0], "HSE06-D3(BJ)": [2.6, 5.5, 7.2], "ωB97M-V": [2.0, 5.0, 6.7]}, "notes_on_the_results": {"doubts": ["Another proposed path, which might be lower, came to nothing in DFT.", "The step C₂F₃O₂* + H* → CF₃COOH uses up a cell's 1 remaining acidic H, so by itself it can take at most 1 of its 5 molecules, and only thins the layer.", "The layer is crowded, in that its weakest molecule gains 0.3 eV less than a lone one in r²SCAN+rVV10. Any one molecule's loss can relieve that, so a fast loss may only thin the layer."]}}, "loss_by_H₂": {"equation": "C₂F₃O₂* + H₂ → CF₃COOH + H*", "doubts": ["Some of these results are doubtful; see the notes after them."], "reaction_energy_with_the_by_product_in_the_gas_eV": {"r²SCAN+rVV10": 1.09, "rev-vdW-DF2": 0.88, "optB88-vdW": 1.1, "HSE06-D3(BJ)": 0.84, "ωB97M-V": 1.04, "spread": "0.26 eV (24%)"}, "vibrations": "calculated", "log10_rate_per_molecule_per_second": {"r²SCAN+rVV10": [-19.0, -14.8, -12.0], "rev-vdW-DF2": [-18.2, -14.2, -11.4], "optB88-vdW": [-19.4, -15.1, -12.3], "HSE06-D3(BJ)": [-18.9, -14.7, -11.9], "ωB97M-V": [-21.6, -16.9, -13.7], "spread": [3.4, 2.7, 2.3]}, "notes_on_the_results": {"doubts": ["The layer is crowded, in that its weakest molecule gains 0.3 eV less than a lone one in r²SCAN+rVV10. Any one molecule's loss can relieve that, so a fast loss may only thin the layer."]}}}}, "precursor_on_a_full_layer": {"Mo(110)": {"cell": "1.54 nm², with 130 atoms in the slab and its layer, 2×2 k-points and a cutoff of 570 eV", "whole_molecule": {"held_by": "no bond or hydrogen bond, going by distances", "shortest_distances_Å": {"its O to an inhibitor's F": 2.81}, "height_of_its_Mo_above_the_undisturbed_layer's_highest_heavy_atom_Å": 2.0, "bader_charge_of_the_bound_molecule_e": 0.01, "binding_energy_eV": {"r²SCAN+rVV10": -0.65, "rev-vdW-DF2": -0.47, "optB88-vdW": -0.75, "spread": "0.28 eV (43%)"}, "vibrations": "estimated", "desorption": {"log10_prefactor_per_second_at_250_C": 16.4, "log10_rate_constant_per_second": {"r²SCAN+rVV10": [10.0, 11.3, 12.1], "rev-vdW-DF2": [12.1, 13.0, "at once"], "optB88-vdW": [8.8, 10.2, 11.2], "spread": [3.3, 2.8, null]}}}, "other_reactions": [{"equation": "[O]* + Mo(CO)₆ → [O]Mo(CO)₅* + CO, where the inhibitor's group is in square brackets", "r²SCAN+rVV10": {"reaction_energy_with_the_by_product_in_the_gas_eV": 0.75}}]}, "SiO₂": {"note": "These take the layer as given, though r²SCAN+rVV10 doesn't show it to stay at 150 or 250 or 350 °C.", "cell": "1.45 nm², with 126 atoms in the slab and its layer, 1×1 k-points and a cutoff of 570 eV", "whole_molecule": {"held_by": "no bond or hydrogen bond, going by distances", "shortest_distances_Å": {"its O to an inhibitor's C": 2.99}, "height_of_its_Mo_above_the_undisturbed_layer's_highest_heavy_atom_Å": 0.1, "bader_charge_of_the_bound_molecule_e": 0.01, "binding_energy_eV": {"r²SCAN+rVV10": -0.62, "rev-vdW-DF2": -0.44, "optB88-vdW": -0.74, "HSE06-D3(BJ)": -0.51, "ωB97M-V": -0.62, "spread": "0.30 eV (48%)"}, "vibrations": "estimated", "desorption": {"log10_prefactor_per_second_at_250_C": 16.4, "log10_rate_constant_per_second": {"r²SCAN+rVV10": [10.4, 11.5, 12.3], "rev-vdW-DF2": [12.5, "at once", "at once"], "optB88-vdW": [8.9, 10.4, 11.3], "HSE06-D3(BJ)": [11.6, 12.6, "at once"], "ωB97M-V": [10.3, 11.5, 12.3], "spread": [3.6, null, null]}}}, "fastest_reaction_by_r²SCAN+rVV10_at_250_C": {"equation": "[C₂F₃O₂]* + Mo(CO)₆ → [C₂F₃O₂]Mo(CO)₅* + CO, where the inhibitor's group is in square brackets", "doubts": ["Some of these results are doubtful; see the notes after them."], "sort": "an attack at a lone pair of the inhibitor's O", "lengths_at_its_top_Å": {"Mo–C, parting": 3.08, "Mo–O, forming": 2.64}, "reaction_energy_with_the_by_product_in_the_gas_eV": {"r²SCAN+rVV10": 0.62, "rev-vdW-DF2": 0.73, "optB88-vdW": 0.44, "HSE06-D3(BJ)": 0.68, "ωB97M-V": 0.53, "spread": "0.29 eV (47%)"}, "desorption_barrier_of_the_by_product_eV": {"r²SCAN+rVV10": 0.15, "rev-vdW-DF2": 0.1, "optB88-vdW": 0.19, "HSE06-D3(BJ)": 0.1, "ωB97M-V": 0.14, "spread": "0.09 eV (60%)"}, "vibrations": "calculated and estimated", "log10_prefactor_per_second_at_250_C": 12.8, "notes_on_the_results": {"doubts": ["Its saddle wasn't followed down to the reactants and the products."]}}, "other_reactions": [{"equation": "Mo(CO)₆ → Mo(CO)₅* + CO", "doubts": ["Some of these results are doubtful; see the notes after them."], "r²SCAN+rVV10": {"reaction_energy_with_the_by_product_in_the_gas_eV": 1.02}, "notes_on_the_results": {"doubts": ["Its saddle wasn't followed down to the reactants and the products."]}}]}}, "precursor_on_a_layer_with_one_molecule_missing": {"Mo(110)": {"cell": "1.54 nm², with 123 atoms in the slab and its layer, 2×2 k-points and a cutoff of 570 eV", "not_searched": ["The products of scission of its Mo–CO bond didn't keep their bonds as DFT relaxed them."], "whole_molecule": {"held_by": "no bond or hydrogen bond, going by distances", "shortest_distances_Å": {"its O to the face's Mo": 2.78}, "height_of_its_Mo_above_the_undisturbed_layer's_highest_heavy_atom_Å": 1.2, "bader_charge_of_the_bound_molecule_e": 0.01, "binding_energy_eV": {"r²SCAN+rVV10": -0.84, "rev-vdW-DF2": -0.58, "optB88-vdW": -0.88, "spread": "0.30 eV (36%)"}, "vibrations": "estimated", "desorption": {"log10_prefactor_per_second_at_250_C": 16.4, "log10_rate_constant_per_second": {"r²SCAN+rVV10": [7.8, 9.5, 10.6], "rev-vdW-DF2": [10.8, 11.9, 12.6], "optB88-vdW": [7.2, 9.0, 10.2], "spread": [3.6, 2.9, 2.4]}}}, "fastest_reaction_by_r²SCAN+rVV10_at_250_C": {"equation": "[O]* + Mo(CO)₆ → [O]Mo(CO)₅* + CO, where the inhibitor's group is in square brackets", "sort": "an attack at a lone pair of the inhibitor's O", "reaction_energy_with_the_by_product_in_the_gas_eV": {"r²SCAN+rVV10": 0.46, "rev-vdW-DF2": 0.8, "optB88-vdW": 0.68, "spread": "0.34 eV (74%)"}, "desorption_barrier_of_the_by_product_eV": {"r²SCAN+rVV10": 0.64, "rev-vdW-DF2": 0.53, "optB88-vdW": 0.6, "spread": "0.11 eV (17%)"}, "vibrations": "estimated", "notes_on_the_results": {"doubts": ["Its energy rises all the way to its products, with no transition state."]}}}, "SiO₂": {"note": "These take the layer as given, though r²SCAN+rVV10 doesn't show it to stay at 150 or 250 or 350 °C.", "cell": "1.45 nm², with 121 atoms in the slab and its layer, 1×1 k-points and a cutoff of 570 eV", "whole_molecule": {"held_by": "no bond or hydrogen bond, going by distances", "shortest_distances_Å": {"its O to the face's O": 2.81}, "height_of_its_Mo_above_the_undisturbed_layer's_highest_heavy_atom_Å": -0.6, "bader_charge_of_the_bound_molecule_e": 0.0, "binding_energy_eV": {"r²SCAN+rVV10": -0.68, "rev-vdW-DF2": -0.5, "optB88-vdW": -0.81, "HSE06-D3(BJ)": -0.62, "ωB97M-V": -0.69, "spread": "0.31 eV (46%)"}, "vibrations": "estimated", "desorption": {"log10_prefactor_per_second_at_250_C": 16.4, "log10_rate_constant_per_second": {"r²SCAN+rVV10": [9.6, 11.0, 11.8], "rev-vdW-DF2": [11.8, 12.7, "at once"], "optB88-vdW": [8.0, 9.7, 10.7], "HSE06-D3(BJ)": [10.4, 11.6, 12.3], "ωB97M-V": [9.5, 10.9, 11.7], "spread": [3.8, 3.0, null]}}}, "fastest_reaction_by_r²SCAN+rVV10_at_250_C": {"equation": "Mo(CO)₆ → Mo(CO)₅* + CO", "sort": "loss of its CO to the gas", "lengths_at_its_top_Å": {"Mo–C, parting": 3.17, "Mo–O, forming": 2.97}, "reaction_energy_with_the_by_product_in_the_gas_eV": {"r²SCAN+rVV10": 0.6, "rev-vdW-DF2": 0.81, "optB88-vdW": 0.46, "HSE06-D3(BJ)": 0.67, "ωB97M-V": 0.4, "spread": "0.41 eV (68%)"}, "desorption_barrier_of_the_by_product_eV": {"r²SCAN+rVV10": 0.21, "rev-vdW-DF2": 0.18, "optB88-vdW": 0.3, "HSE06-D3(BJ)": 0.2, "ωB97M-V": 0.21, "spread": "0.12 eV (57%)"}, "vibrations": "calculated and estimated", "log10_prefactor_per_second_at_250_C": 12.3}, "other_reactions": [{"equation": "[C₂F₃O₂]* + Mo(CO)₆ → [C₂F₃O₂]Mo(CO)₅* + CO, where the inhibitor's group is in square brackets", "doubts": ["Some of these results are doubtful; see the notes after them."], "r²SCAN+rVV10": {"reaction_energy_with_the_by_product_in_the_gas_eV": 0.81}, "notes_on_the_results": {"doubts": ["Its saddle wasn't followed down to the reactants and the products."]}}]}}, "comparison": {"about": "These are calculated steps on ideal slabs, and no forecast of whether or where a film grows, even where the methods agree. A rule that we built on such steps called 22 of 50 published cases of selective deposition rightly (44%), where always saying “no selectivity” gets 25. What follows comes from the same states as the rates above. The precursor's uptake is how often an empty site gains it for at least a second. Where the bound molecule stays that long, every collision is assumed to count, less any that a calculated saddle before that state turns back. Otherwise it's the collisions times the chance of its likeliest reaction that leaves its central atom there. It has a range where a product can fall back or carry that atom off, or where the whole molecule, if it ignored its neighbours, would fill most sites but leaves within a second, as the further step that uses that state up takes a second or no time. Where r²SCAN+rVV10 has a by-product leave within that second, its calculated exit is the further step, and gives no range. By our own criterion the inhibitor stays where a lone molecule takes the layer's form within 100 s at 100 Pa, and then can't return to the gas within a second. A form that loses an H to a metal, or an acidic one to a bare metallic nitride's N or a metal's adsorbed O (whose hop to the metal is assumed), stays instead unless it's over 0.2 eV uphill in free energy, with that H adsorbed or gone as H₂ at 0.1 Pa, and always where we lack the H's energy. The layer is then taken to be complete, unless heat removes one of its molecules, or takes one over the top of a scission on a metal (other than a β hydrogen's), within a second, which may only thin it, and the precursor then has no rate. Nor has it where a form that wouldn't last crosses such a top, or loses one of two fragments other than H, sooner than it returns to the gas. Otherwise, where no form stays the surface is taken to be clean, though a few molecules may still break there, and where only another form does, whose layer wasn't calculated, the precursor has no rate. A layer is full by our own cut-off on what a further molecule gains, and a missing molecule's site is as it was before the inhibitor came. Further bonds, cross-links and reactions of a molecule's leftover ligands are left out, and only a few sorts of loss were searched. A form that has given off a by-product is assumed not to return, though on a hydroxylated oxide it might, by taking a neighbouring OH's proton.", "the_inhibitor's_fate": {"Mo(110)": {"note": "These leave out a possible way of decomposing, which wasn't searched.", "r²SCAN+rVV10": ["stays as fragments", "stays as fragments", "stays as fragments"], "rev-vdW-DF2": ["stays as fragments", "stays as fragments", "stays as fragments"], "optB88-vdW": ["stays as fragments", "stays as fragments", "stays as fragments"]}, "SiO₂": {"r²SCAN+rVV10": ["reacts too slowly to stay", "reacts too slowly to stay", "is thinned by heat"], "rev-vdW-DF2": ["reacts too slowly to stay", "reacts too slowly to stay", "reacts too slowly to stay"], "optB88-vdW": ["reacts too slowly to stay", "is thinned by heat", "is thinned by heat"], "HSE06-D3(BJ)": ["reacts too slowly to stay", "reacts too slowly to stay", "reacts too slowly to stay"], "ωB97M-V": ["reacts too slowly to stay", "reacts too slowly to stay", "reacts too slowly to stay"]}}, "log10_of_the_precursor's_uptake_on_Mo(110)_over_that_on_SiO₂": {"without the inhibitor": {"r²SCAN+rVV10": [9.9, 8.8, 8.1], "rev-vdW-DF2": [11.6, 10.3, 9.3], "optB88-vdW": [7.1, 6.6, 6.2], "spread": [4.5, 3.7, 3.1]}}, "at_250_C": {"the inhibitor": "By r²SCAN+rVV10, on Mo(110) the inhibitor stays as fragments, and on SiO₂ it reacts too slowly to stay. On Mo(110) the layer is of what a lone molecule went on to become (CF₃COOH → C₂OF₃* + O* + ½ H₂) after scission of its O–H bond, which might not happen in a crowd. On Mo(110) one more molecule would still lower the free energy, by about 0.7 eV, so a real layer may be denser, and may block better. On Mo(110) the layer may decompose far sooner than calculated, by a scission that wasn't searched. On Mo(110) no rate is given for the layer's loss by H₂. On SiO₂ the inhibitor would react in about 10^2.0 s, so a longer dose or a slightly lower barrier would leave some of it. By optB88-vdW, on SiO₂ it is thinned by heat. The film's own surface is like Mo(110), so in this model further doses of the inhibitor would fare on the film as they do there.", "without the inhibitor": "By r²SCAN+rVV10, on Mo(110) the precursor binds by 5.4 eV and stays, and is assumed to be taken up at every collision, which is an upper limit, as any barrier on its way in is left out. On Mo(110) its bound state already has a bond far longer than in the gas, and so is partly reacted. On SiO₂ the precursor is taken up by reacting (Mo(CO)₆ → Mo(CO)₅* + CO), at about 10^-5 s⁻¹. Its calculated uptake is at least tenfold faster on Mo(110) by all 3 methods."}}, "run_times": {"about": "Measured hours of all the calculations that this pair draws on, most of which other records share. A card is a GPU.", "programs": ["dft", "dft", "PET-MAD-S 1.6.0", "dft-python", "simple-dftd3 1.7"], "r²SCAN+rVV10": {"core_hours": 1640.08}, "rev-vdW-DF2": {"core_hours": 280.56}, "optB88-vdW": {"core_hours": 253.27}, "HSE06-D3(BJ)": {"core_hours": 45.92, "card_hours": 0.07}, "ωB97M-V": {"core_hours": 243.47, "card_hours": 0.14}, "searches, and other runs": {"core_hours": 676.28, "card_hours": 0.28}}}